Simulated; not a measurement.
{"formula": "Ba2InSbS5", "space_group": "Cmc2_1", "property": "Seebeck coefficient against doping and temperature", "of": {"carriers": "holes"}, "method": {"name": "Boltzmann equation at a constant relaxation time, on r²SCAN's bands with spin–orbit coupling and without rVV10", "program": "The DFT code and BoltzTraP2 26.3.1", "known_error": "In our only tests with gaps over 1 eV in r²SCAN, on three oxides and TiCoSb, whose gaps reach 2.2 eV, it fell short of all 14 measured coefficients, typically by a third. Our checks add no k-points between the lines that a note describes, so a value can occasionally be off by several times what they show, above all where many bands cross near an edge, as in a supercell."}, "notes": ["Each mass is that of one parabolic band with as many holes and the same conductivity or Seebeck coefficient.", "The values without an axis are for grains of all orientations side by side.", "While one sign of carrier conducts, the coefficient depends on how the relaxation time changes with energy, and not on its length. The second set of values has scattering in proportion to the density of states, which in doped crystals missed measurements by more, nearly always falling short, and sometimes had the wrong sign.", "The highest power factor is sought among the dopings of 10¹⁷ to 10²¹ per cm³ that give the coefficient the carriers' own sign, and leave the Fermi level within 0.5 eV of the gap.", "Doping only moves the Fermi level in the static crystal's bands, which is crude at 10²¹ per cm³. Phonon drag and polarons are left out, and whether the crystal can be so doped or so heated isn't calculated.", "The remaining notes are on the crystal's structure and ground state.", "The gap in r²SCAN+rVV10 is typically 20 to 30% too narrow, by our tests."], "structure": {"cell": {"a": 4.148, "b": 18.252, "c": 12.728}, "sites": [["Ba", "4a", 0, 0.1127, 0], ["Ba", "4a", 0, 0.131, 0.3808], ["In", "4a", 0, 0.4413, 0.2404], ["Sb", "4a", 0, 0.2189, 0.6664], ["S", "4a", 0, 0.0419, 0.6339], ["S", "4a", 0, 0.2833, 0.0289], ["S", "4a", 0, 0.3131, 0.3197], ["S", "4a", 0, 0.3528, 0.6877], ["S", "4a", 0, 0.4959, 0.909]], "relaxed_in": "r²SCAN+rVV10", "starting_structure": "a calculated one from the Alexandria database"}, "values": {"net_doping_per_cm3": [1e+18, 1e+19, 1e+20, 1e+21], "seebeck_coefficient_microvolt_per_K": {"300 K": [555, 358, 176, 40], "600 K": [642, 444, 250, 75], "900 K": [683, 486, 289, 101]}, "seebeck_coefficient_with_scattering_by_density_of_states_microvolt_per_K": {"300 K": [492, 296, 124, 20], "600 K": [591, 393, 203, 41], "900 K": [638, 441, 246, 64]}, "seebeck_coefficient_by_axis_microvolt_per_K": {"a": {"300 K": [558, 362, 180, 38], "600 K": [644, 446, 250, 71], "900 K": [681, 484, 287, 96]}, "b": {"300 K": [513, 316, 131, 38], "600 K": [603, 405, 214, 89], "900 K": [669, 472, 279, 132]}, "c": {"300 K": [561, 365, 182, 42], "600 K": [648, 450, 255, 79], "900 K": [689, 491, 294, 104]}}, "conductivity_over_relaxation_time_1e18_per_ohm_m_s": {"300 K": [0.032, 0.32, 3.1, 24], "600 K": [0.028, 0.28, 2.7, 21], "900 K": [0.024, 0.24, 2.3, 19]}, "conductivity_over_relaxation_time_by_axis_1e18_per_ohm_m_s": {"a": {"300 K": [0.053, 0.53, 5.1, 40], "600 K": [0.047, 0.47, 4.6, 36], "900 K": [0.04, 0.4, 3.9, 31]}, "b": {"300 K": [0.0097, 0.095, 0.77, 3.0], "600 K": [0.0059, 0.058, 0.52, 3.0], "900 K": [0.0044, 0.044, 0.41, 3.1]}, "c": {"300 K": [0.035, 0.34, 3.4, 28], "600 K": [0.032, 0.32, 3.1, 26], "900 K": [0.028, 0.28, 2.7, 22]}}, "undoped_seebeck_coefficient_microvolt_per_K": {"900 K": -208}, "undoped_seebeck_coefficient_with_scattering_by_density_of_states_microvolt_per_K": {"900 K": -322}, "undoped_seebeck_coefficient_by_axis_microvolt_per_K": {"a": {"900 K": -436}, "b": {"900 K": 66}, "c": {"900 K": 652}}, "undoped_conductivity_over_relaxation_time_1e18_per_ohm_m_s": {"900 K": 0.0011}, "undoped_conductivity_over_relaxation_time_by_axis_1e18_per_ohm_m_s": {"a": {"900 K": 0.0025}, "b": {"900 K": 0.00015}, "c": {"900 K": 0.00062}}, "undoped_carriers_of_each_sign_per_cm3": {"900 K": 1.8e+16}, "fermi_level_below_the_valence_band_top_eV": {"300 K": [-0.1, -0.04, 0.03, 0.2], "600 K": [-0.26, -0.14, -0.01, 0.18], "900 K": [-0.45, -0.27, -0.08, 0.16]}, "conductivity_mass_in_electron_masses": {"300 K": [0.87, 0.88, 0.91, 1.2], "600 K": [1.0, 1.0, 1.0, 1.3], "900 K": [1.2, 1.2, 1.2, 1.5]}, "seebeck_mass_in_electron_masses": {"300 K": [1.6, 1.6, 1.7, 1.3], "600 K": [1.6, 1.6, 1.6, 1.3], "900 K": [1.5, 1.5, 1.4, 1.2]}, "highest_power_factor_over_relaxation_time_1e10_W_per_m_K2_s": {"300 K": 10, "600 K": 20, "900 K": 26}, "doping_at_that_power_factor_per_cm3": {"300 K": 2e+20, "600 K": 3e+20, "900 K": 4e+20}, "seebeck_coefficient_at_that_power_factor_microvolt_per_K": {"300 K": 140, "600 K": 167, "900 K": 180}, "gap_of_these_bands_eV": 1.49}, "ground_state": {"method": "r²SCAN+rVV10", "program": "dft", "energy_above_hull_meV_per_atom": 10, "magnetic_order": "none"}, "notes_on_the_results": {"notes": ["The bands have a gap of 1.49 eV, against a gap of 1.50 eV without spin–orbit coupling.", "The sums count the calculated bands' states within 1.2 eV of the band edges, with BoltzTraP2's limit on the Fermi function's argument (fd._FD_XMAX) set to 60. For the second set, our script finds the mean squared velocity at each energy in bins of 0.005 meV, on up to eight randomly shifted k-meshes.", "BoltzTraP2 interpolated the bands from 963 k-points that symmetry leaves distinct, and misses further points near the edges by about 1 meV. The crystal's lattice planes lie up to 12.7 Å apart, so each k-point near a band edge was put on a line of 16 across the zone, at right angles to those planes. As a check, the sums were repeated with lines of half as many, and with a Fourier series that is smoother from one line to the next, each time with other random shifts. That changes the given tables of Seebeck coefficients and conductivities by 3% or less, with a coefficient's size taken as at least 86 μV/K and at most 500.", "The undoped values hang on the gap, and the coefficient above all on the assumption that electrons and holes have the same relaxation time. At 900 K they hold only for a perfect crystal, since a real one's defects can outnumber so few carriers. At 300 and 600 K so few carriers cross the gap that they aren't given."]}, "run_times": {"this_property": ["r²SCAN single point, 2 runs (18 atoms): 17 s (20 k-points) and 40 s (80 k-points) on 4 vCPUs (AMD EPYC).", "r²SCAN single point with band energies, 3 runs (18 atoms, 20 k-points): from 16 s (bands at 49 k-points) to 17 s (bands at 33 k-points) on 16 vCPUs (AMD EPYC), summing to 49 s.", "r²SCAN+SOC single point with band energies, 3 runs (18 atoms, 20 k-points): from 91 s (bands at 157 k-points) to 1.7 min (bands at 135 k-points) on 16 vCPUs, summing to 4.8 min.", "r²SCAN+SOC single point with band energies, 3 runs (18 atoms, 20 k-points): from 6.9 min (bands at 231 k-points) to 12 min (bands at 230 k-points) on 16 vCPUs (Intel Xeon), summing to 28 min.", "BoltzTraP2, band interpolation and Boltzmann transport, 3 runs (18 atoms, 22 bands): from 24 s to 33 s (both of those: 963 irreducible k-points) on 4 vCPUs (Intel Xeon), summing to 82 s.", "Together these used 9.1 vCPU-hours."]}}